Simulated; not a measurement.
{"formula": "CdSnAs2", "space_group": "I-42d", "property": "relaxed structure and ground state", "method": {"name": "PBE", "program": "VASP 6.6.1", "in_general": "The crystal is relaxed with density functional theory in VASP, a plane-wave PAW code, using PBE, a GGA functional, with spin. DFT starts from a learned potential's guess (PET-MAD or PET-OMat) where that lies near the starting structure, and from the starting structure too where the guess goes far. A few collinear magnetic orders are tried wherever a moment survives, and the relaxation keeps the starting symmetry unless such an order lowers it. All this is at 0 K, for perfectly ordered crystals, without zero-point energy, spin–orbit coupling, a Hubbard U or long-range dispersion forces. VASP gives the energies, forces and stresses, and our own optimiser moves the atoms and the cell, with the stress corrected for the finite cutoff."}, "structure": {"cell": {"a": 6.216, "c": 12.187}, "sites": [["Cd", "4a", 0, 0, 0], ["Sn", "4b", 0, 0, 0.5], ["As", "8d", 0.253, 0.25, 0.125]], "relaxed_in": "PBE", "starting_structure": "a calculated one from the Materials Project", "before_relaxation": {"space_group": "I-42d", "cell": {"a": 6.146, "c": 12.042}, "sites": [["Cd", "4a", 0, 0, 0], ["Sn", "4b", 0, 0, 0.5], ["As", "8d", 0.2546, 0.25, 0.125]]}}, "values": {"volume_Å3_per_atom": 29.43, "density_g_per_cm3": 5.37, "formation_energy_eV_per_atom": -0.138, "band_gap_eV": 0.0, "magnetic_order": "none"}, "notes_on_the_results": {"notes": ["Relaxed CdSnAs₂: space group I-42d, 8 atoms in the primitive cell, 29.43 Å³ per atom, 5.37 g/cm³", "Neighbours: Cd has 4 As at 2.68 Å [CdAs₄ tetrahedron]. Sn has 4 As at 2.66 Å [SnAs₄ tetrahedron]. As has 2 Sn at 2.66 Å and 2 Cd at 2.68 Å.", "Formation energy: −0.138 eV per atom, from hcp Cd (space group P6_3/mmc), grey Sn (space group Fd-3m) and grey As (space group R-3m).", "Magnetism: no moments survive from a start with parallel spins.", "Band gap (PBE): none, or under 0.05 eV, as the valence and conduction bands touch or nearly do. They are at most 0.01 eV apart, and the search goes no further. The density of states at the Fermi level, averaged over about 0.1 eV, is under 0.02 per eV per atom."]}, "run_times": {"this_calculation": ["VASP, PBE single point, 3 runs (8 atoms): from 24 s (3×3×3 k-mesh, spin-polarised, light settings) to 54 s (128 k-points) on 16 vCPUs, summing to 1.9 min.", "The learned potential PET-OMat, finite-difference Hessian to precondition DFT's relaxation (8 atoms): 11 s on 4 vCPUs (AMD EPYC).", "VASP, PBE relaxation (8 atoms, 75 k-points, 3 steps): 73 s on 16 vCPUs (AMD EPYC).", "VASP, PBE single point with band energies (8 atoms, 5×5×5 k-mesh, bands at 308 k-points): 5.9 min on 16 vCPUs (AMD EPYC).", "Together these used 2.4 vCPU-hours."]}}